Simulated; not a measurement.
{"formula": "Cu2Au3In", "space_group": "Cmmm", "property": "relaxed structure and formation energy", "method": {"name": "r²SCAN", "program": "dft", "known_error": "On alloys and other crystals with few anions or none in our tests, it missed measured formation enthalpies by 0.05 eV per atom and volumes by 1.5% on average. Its competing phases and elements may have used any of our builds. Put on one zero, their energies agreed within 0.13 meV per atom in nine of ten, but about one magnetic run in fifty ended in another state."}, "notes": ["A learned potential took the relaxation's first steps, and DFT finished it. No distortion of lower symmetry was looked for, except any that an order of spins or orbitals brings, so the crystal may be unstable against one.", "The values with spin–orbit coupling rest on a further run, with no atom moved. All the others leave it out.", "The hull is built from a list of measured and predicted phases of these elements, in the same method. Most of those were relaxed by a learned potential and then loosely by DFT, which in a few left the potential's cell as it was.", "In our tests the cohesive energies of 22 transition metals missed by 0.4 eV per atom on average, and a compound carries its elements' errors in proportion.", "The states at the Fermi level are averaged over about 0.1 eV.", "A label such as Cu1 counts that element's sites, in the structure's order.", "The formation energy is relative to fcc Cu, fcc Au and tetragonal In.", "Our list of phases has no other structure of this formula, so none was compared."], "structure": {"cell": {"a": 4.329, "b": 13.01, "c": 6.898}, "sites": [["Cu", "2a", 0, 0, 0], ["Cu", "2d", 0, 0, 0.5], ["Cu", "4i", 0, 0.3268, 0], ["Au", "4l", 0, 0.5, 0.218], ["Au", "8n", 0, 0.1619, 0.2305], ["In", "4j", 0, 0.344, 0.5]], "relaxed_in": "r²SCAN", "before_relaxation": {"source": "a calculated one from the Alexandria database", "space_group": "Cmmm", "cell": {"a": 4.38, "b": 13.163, "c": 6.995}, "sites": [["Cu", "2a", 0, 0, 0], ["Cu", "2d", 0, 0, 0.5], ["Cu", "4i", 0, 0.3268, 0], ["Au", "4l", 0, 0.5, 0.2177], ["Au", "8n", 0, 0.1621, 0.2307], ["In", "4j", 0, 0.3443, 0.5]]}}, "values": {"formation_energy_eV_per_atom": -0.084, "energy_above_hull_meV_per_atom": 46, "cohesive_energy_eV_per_atom": 3.49, "band_gap_eV": 0.0, "states_at_fermi_level_per_eV_per_atom": 0.29, "unenhanced_sommerfeld_coefficient_mJ_per_K2_per_mol_of_atoms": 0.69, "density_g_per_cm3": 14.24, "volume_Å3_per_atom": 16.19, "magnetic_order": "none", "formation_energy_with_spin_orbit_eV_per_atom": -0.09, "band_gap_with_spin_orbit_eV": 0.0, "states_at_fermi_level_with_spin_orbit_per_eV_per_atom": 0.3, "dimensions_of_bonding": 3, "is_polar": false, "nearest_neighbours_Å": {"Cu–Au": 2.64, "Au–In": 2.81}, "neighbours": {"Cu1": "8 Au at 2.64 Å and 4 Cu at 3.12 Å", "Cu2": "8 Au (4 at 2.81 and 4 at 2.91 Å) and 4 In at 2.97 Å [cuboctahedron]", "Cu3": "8 Au (2 at 2.67, 4 at 2.69 and 2 at 2.71 Å) and 4 Cu (2 at 2.95 and 2 at 3.12 Å)", "Au1": "6 Cu (2 at 2.64, 2 at 2.71 and 2 at 2.91 Å), 2 In at 2.81 Å and 5 Au (1 at 3.01 and 4 at 3.02 Å)", "Au2": "5 Cu at 2.64 to 2.81 Å, 3 In (2 at 2.85 and 1 at 3.01 Å) and 5 Au (2 at 3.02, 2 at 3.15 and 1 at 3.18 Å)", "In": "8 Au (2 at 2.81, 4 at 2.85 and 2 at 3.01 Å), 2 Cu at 2.97 Å and 2 In at 3.27 Å"}, "lowest_mixture_of_other_formulas": [{"formula": "CuAu", "space_group": "P4/mmm", "share_of_atoms": 0.667, "formation_energy_eV_per_atom": -0.055, "structure_is_from": "the Materials Project"}, {"formula": "AuIn", "space_group": "Cmcm", "share_of_atoms": 0.333, "formation_energy_eV_per_atom": -0.28, "structure_is_from": "our own calculations"}], "energy_above_that_mixture_meV_per_atom": 46}, "notes_on_the_results": {"notes": ["No lower state came from starting with parallel spins."]}, "run_times": {"relaxation_and_ground_state": ["The learned potential PET-MAD, first guess at the structure, which DFT may not use (12 atoms): 10 s on 4 vCPUs (AMD EPYC).", "r²SCAN single point, 4 runs (12 atoms): from 18 s (160 k-points, light settings) to 32 s (160 k-points, spin-polarised, light settings) on 4 vCPUs, summing to 1.8 min.", "r²SCAN single point (12 atoms, 480 k-points): 15 s on 16 vCPUs (AMD EPYC).", "r²SCAN relaxation, 2 runs (12 atoms): 15 s (192 k-points, 6 steps) and 44 s (480 k-points, 7 steps) on 16 vCPUs.", "r²SCAN single point with band energies (12 atoms, 216 k-points, bands at 214 k-points): 20 s on 16 vCPUs (AMD EPYC).", "r²SCAN single point with density of states (12 atoms, 144 k-points, 1,152-point k-mesh for the density of states): 15 s on 16 vCPUs (AMD EPYC).", "r²SCAN+SOC single point with density of states (12 atoms, 144 k-points, 1,152-point k-mesh for the density of states): 80 s on 16 vCPUs (AMD EPYC).", "Together these used 58 vCPU-minutes."]}}